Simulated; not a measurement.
{"formula": "Ba3Mg2Ga4", "space_group": "C2/m", "property": "plasma frequency and Fermi velocity", "method": {"name": "r²SCAN", "program": "The DFT code and BoltzTraP2 26.3.1", "known_error": "In our tests on 28 metals, its plasma frequencies missed the measured ones by 13% in the median and were mostly too high, most of all in the magnets Fe and FeSn, at 1.7 and 2.6 times the measured."}, "notes": ["BoltzTraP2 interpolated the bands from 314 irreducible k-points. The sums over the Fermi surface are at 300 K, without spin–orbit coupling. The plasma frequency is Drude's, unscreened. All electrons are taken to have one mean free path λ, which isn't calculated. Correlations that make electrons heavier are left out.", "These are the figures of the magnetic order that is given, and can change much with that order."], "structure": {"cell": {"a": 12.76, "b": 4.4, "c": 10.521, "beta": 113.34}, "sites": [["Ba", "2a", 0, 0, 0], ["Ba", "4i", 0.4109, 0, 0.3166], ["Mg", "4i", 0.3159, 0, 0.7135], ["Ga", "4i", 0.1694, 0, 0.4456], ["Ga", "4i", 0.2669, 0, 0.9527]], "relaxed_in": "r²SCAN", "starting_structure": "a calculated one from the Alexandria database"}, "values": {"plasma_frequency_eV": 2.22, "rms_fermi_velocity_1e5_m_per_s": 3.52, "resistivity_times_mean_free_path_1e-16_ohm_m2": 38.2, "lowest_plasma_frequency_eV": 1.66, "highest_plasma_frequency_eV": 2.56, "resistivity_times_mean_free_path_along_best_axis_1e-16_ohm_m2": 25.7, "resistivity_times_mean_free_path_along_worst_axis_1e-16_ohm_m2": 71.5}, "ground_state": {"method": "r²SCAN", "program": "dft", "energy_above_hull_meV_per_atom": 74, "magnetic_order": "antiferromagnetic"}, "notes_on_the_results": {"notes": ["The plasma frequency is 2.56 eV along b, 2.33 at 3° from [10−1] and 1.66 at 15° from [101], with a root mean square of 2.22. On their own k-mesh, these sums have 0.46 states per eV and atom at the Fermi level.", "The resistivity times λ is 25.7 × 10⁻¹⁶ Ω m² along b, 39.1 at 8° from [10−1] and 71.5 at 20° from [101], with a harmonic mean of 38.2.", "The remaining notes are on the crystal's structure and ground state.", "Each spin is spread over several atoms or lies between them. The spin density's absolute value adds up to 0.87 μB per formula unit, and the moments within atomic spheres, without their signs, to 0.24. The state that counts as parallel spins has a net moment of 0.66 μB per formula unit, though part of that state's own spin density is opposed, so that its absolute value adds up to 0.87. DFT often gives a metal weak moments that the real one lacks, so this one's may not be real."]}, "run_times": {"this_property": ["r²SCAN single point with band energies (18 atoms, 192 k-points, bands at 43 k-points, spin-polarised): 2.9 min on 4 vCPUs (Intel Xeon).", "r²SCAN single point with band energies, 4 runs (18 atoms, 192 k-points, spin-polarised): from 2.1 min (bands at 112 k-points) to 10 min (bands at 320 k-points) on 16 vCPUs (Intel Xeon), summing to 22 min.", "BoltzTraP2, band interpolation and Boltzmann transport, 3 runs (18 atoms): from 4 s (22 bands, 43 irreducible k-points) to 7 s (24 bands, 314 irreducible k-points) on 4 vCPUs, summing to 16 s.", "Together these used 6.0 vCPU-hours."]}}